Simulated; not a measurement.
{"formula": "Fe3Si", "space_group": "Fm-3m", "property": "surface energy and work function", "of": {"face": "(1 1 1)", "terminations": ["half a plane of Fe, with Fe at 0.81 Å and Fe at 1.62 Å beneath it as cut", "half a plane of Fe, with Si at 0.81 Å beneath it as cut"]}, "method": {"name": "r²SCAN on a slab", "program": "dft", "known_error": "In our r²SCAN tests on four faces of Fe and Ni, work functions were 0.25 to 1.0 eV too low, and Fe's mean surface energy matched measurement; other magnets' are untested."}, "notes": ["The slab was started in the crystal's magnetic order, and no other was tried at the face.", "The surface stress is rough: in our test on one face of a metal, it went from 0.8 to 1.9 N/m with the mesh and the thickness.", "The moments are sizes, for each element's outermost atoms, however deep those lie. Each is within a sphere whose radius is about 0.4 of its atom's shortest bond, so a change in that bond at the face changes the value by that alone.", "The cut leaves half of one plane on each side, and a face that ends in a whole plane can have very different values.", "The cut breaks 43.8 Fe–Fe (2.43 to 2.81 Å) and 43.8 Fe–Si (2.43 to 2.81 Å) bonds per nm², for the two new faces together.", "The slab's two sides differ, so its energy and stress are their means, and any pair of numbers is in the order of the terminations.", "The slab is bare and stoichiometric. A learned potential (PET-OMat) chose its cut and starting positions, from which r²SCAN relaxed it, with its middle held. A reconstruction may have been missed, and no other thickness was tried.", "The remaining notes are on the crystal's structure and ground state.", "A real form can lie above another if it is made at high pressure or temperature. DFT can also misrank two forms, as r²SCAN puts rutile above anatase, and hcp Co above bcc.", "r²SCAN puts the magnetic metals Cr, Fe and Co too low in energy beside many of their compounds, so one that has been made can seem unstable, most of all where that element is among its competing phases.", "r²SCAN can give a metal moments that are too large, or that the real one lacks, and can choose the wrong order."], "structure": {"cell": {"a": 5.621}, "sites": [["Fe", "4a", 0, 0, 0], ["Fe", "8c", 0.25, 0.25, 0.25], ["Si", "4b", 0.5, 0.5, 0.5]], "relaxed_in": "r²SCAN", "starting_structure": "a measured one from the Crystallography Open Database", "slab": {"atoms": 32, "thickness_A": 13.0, "surface_cell": {"a": 3.97, "b": 6.88, "gamma": 90.0}}}, "values": {"mean_surface_energy_J_per_m2": 2.37, "work_function_eV": [4.11, 4.17], "mean_tensile_surface_stress_averaged_over_directions_N_per_m": 1.9, "outer_atoms_move_out_from_slab_middle_A": [{"Fe": -0.16}, {"Fe": -0.17}], "moment_within_spheres_of_topmost_atoms_μB": [{"Fe": 3.05}, {"Fe": 2.8}], "their_moment_within_spheres_in_the_crystal_μB": [{"Fe": 2.14}, {"Fe": 2.14}]}, "ground_state": {"method": "r²SCAN", "program": "dft", "energy_above_hull_meV_per_atom": 15, "magnetic_order": "ferromagnetic"}, "notes_on_the_results": {"notes": ["Another cut of this face gives 2.38 J/m², as the mean of its two sides.", "Another cut of this face gives 2.41 J/m².", "The remaining notes are on the crystal's structure and ground state.", "The crystal lies 15 meV per atom above another structure of this formula, one from our own calculations in space group Pm-3n."]}, "run_times": {"this_property": ["The learned potential PET-OMat, first guess at the structure, which DFT may not use (4 atoms): 8 s on 4 vCPUs (AMD EPYC).", "The learned potential PET-OMat, screening and relaxations of candidate slabs, 3 runs (at most 96 atoms): from 29 s (1 face) to 64 s (7 faces) on 16 vCPUs (AMD EPYC), summing to 2.0 min.", "r²SCAN relaxation in a fixed cell, 5 runs (spin-polarised, cell with vacuum): from 68 s (16 atoms, 100 k-points, 4 steps) to 14 min (32 atoms, 60 k-points, 6 steps) on 16 vCPUs, summing to 30 min.", "r²SCAN single point, 6 runs (spin-polarised): from 62 s (16 atoms, 196 k-points, cell with vacuum) to 7.1 min (32 atoms, 112 k-points, cell with vacuum) on 16 vCPUs, summing to 19 min.", "r²SCAN single point, 3 runs (4 atoms, spin-polarised): from 2.1 min (3,920 k-points) to 4.8 min (4,620 k-points) on 4 vCPUs (AMD EPYC), summing to 9.6 min.", "Together these used 14 vCPU-hours.", "These runs were for 5 cuts of its faces together."]}}